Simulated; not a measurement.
{"formula": "La3BeAlS7", "space_group": "P6_3", "property": "point defect", "of": {"defect": "F on S's site", "site": ["S", "6c", 0.1125, 0.5925, 0.2845]}, "method": {"name": "HSE06 supercell at one k-point, with the atoms held where r²SCAN left them after a search in PBEsol, and corrected for its size", "program": "VASP 6.6.1, with our DFT code for the band gap and the permittivities, and pydefect 0.10.1 for the correction"}, "notes": ["Charges from +1 to −1 were calculated, in a supercell of 48 atoms whose images lie 10.2 Å apart. There, at one mean-value k-point, away from Γ, VASP relaxed twelve defect structures with PBEsol, and then, with r²SCAN, the best at each charge that the defect held. A relaxation stops, often at its first step in the second functional, once it is predicted to gain under 4 meV more in the first or 8 meV in the second, and that gain is counted. One that runs out of steps may have up to 50 meV left. The size correction (after Kumagai and Oba) uses a static permittivity of 16.6 to 19.7 by axis. Of three sites it is on the one that is lowest at a charge of +1, by 0.44 and 0.62 eV in PBEsol. Its other charges were started only there, and on another site its levels may differ.", "Only the nearest neighbours are listed, so longer bonds may be left out.", "The remaining notes are on the crystal's structure and ground state.", "The gap in r²SCAN is typically 20 to 30% too narrow, by our tests."], "caution": "Some of these results are doubtful; see the notes after them.", "structure": {"cell": {"a": 10.198, "c": 5.989}, "sites": [["La", "6c", 0.1411, 0.3916, 0], ["Be", "2b", "1/3", "2/3", 0.4126], ["Al", "2a", 0, 0, 0.2956], ["S", "2b", "1/3", "2/3", 0.7633], ["S", "6c", 0.0785, 0.2153, 0.5527], ["S", "6c", 0.1125, 0.5925, 0.2845]], "relaxed_in": "r²SCAN", "starting_structure": "a calculated one from the Materials Project"}, "values": {"host_band_gap_eV": 3.01, "stable_charges": null, "transition_levels": [{"charges": "+1/0", "above_valence_band_eV": null, "below_conduction_band_eV": null}]}, "ground_state": {"method": "r²SCAN", "program": "our DFT code", "energy_above_hull_meV_per_atom": 66, "magnetic_order": "none"}, "notes_on_the_results": {"notes": ["VASP then ran HSE06 on two of the defect's structures and on the perfect cell, with the atoms held. Those are the states that were stable in r²SCAN or might become so, and the hybrid hasn't tested any other charge. The valence-band top is the perfect cell's highest level, moved by r²SCAN's step from its k-point to the true top, and the gap of 3.0 eV is HSE06's by our DFT code.", "The study in r²SCAN has these doubts. At a charge of 0 the electron settles on La, whose empty 4f levels r²SCAN puts too low, so that charge's energy and levels aren't settled. The hybrid ran only on its structures, so a level beside a charge of 0 isn't settled here either.", "As the Fermi level rises through the gap, the defect's charge seems to go from +1 to 0. (+1/0) isn't settled: at a charge of 0, the study in r²SCAN, with self-interaction taken out, traps its electron, and the hybrid binds it less than that study does, and by under 0.6 eV if at all, on a structure from that study. It isn't known whether the defect can turn negative.", "Counting from the valence-band top, the study from r²SCAN's energies, in the same gap, has (+1/0) at 2.69 eV. That study's energy at a charge of 0 isn't plain r²SCAN's, whose self-interaction tends to spread a carrier. The trapped electron's energy is taken from its orbital, as calculated in the same structure without that carrier. Not all of that study's levels are settled.", "At a charge of +1, it has 1 Be at 1.65 Å and 2 La at 2.58 to 2.74 Å, where S had 1 Be at 2.13 Å and 3 La at 2.79 to 2.97 Å (of which 1 La is now 3.78 Å away), and lies 0.6 Å off the site.", "With self-interaction taken out, the study in r²SCAN traps an electron 0.32 eV from the conduction-band bottom, at a charge of 0. Methods can differ by half an eV or more on such a carrier, even on one structure.", "Much of the conduction-band bottom lies on La, whose 4f levels r²SCAN misplaces, so the defect's levels are less sure than usual.", "These further numbers aren't settled. A state at a charge of 0 isn't counted, since a carrier is bound less than in r²SCAN with its self-interaction taken out. If it is counted, then by HSE06's own states, at +1 and 0, (+1/0) lies 0.10 eV below the conduction-band bottom. The energy of so spread an electron depends on the cell. At its one k-point, the perfect crystal's lowest empty level lies 0.16 eV above the conduction-band bottom, and the electron gains up to 0.12 eV by exchange with itself.", "No starting structure put a second electron into the first one's distortion, so a state with two may lie lower than any here, which would deepen its level or add one.", "HSE06 often makes so wide a gap too narrow, by a few tenths of an eV or, in the widest, by over 2 eV, so levels may lie further from one edge or both than is given, and one just inside the true gap may be missed.", "The remaining notes are on the crystal's structure and ground state.", "The crystal lies 66 meV per atom above another structure of this formula, one from the Materials Project in space group P6_3 too but with its atoms arranged differently."], "on_the_method": {"known_error": "Twenty donors' levels were 0.13 eV from measured ones on average, but the eight deeper than 0.1 eV were 0.3 off and the worst 1.2."}}, "run_times": {"this_property": ["Our DFT code, r²SCAN single point (24 atoms, 36 k-points): 31 s on 4 vCPUs (Intel Xeon).", "Our DFT code, HSE06 single point with band energies (24 atoms, 36 k-points, bands at 2 k-points): 1.7 min on 32 vCPUs (AMD EPYC).", "Our DFT code, r²SCAN single point with band energies (24 atoms, 45 k-points, bands at 4 k-points): 39 s on 4 vCPUs (Intel Xeon).", "Our DFT code, r²SCAN DFPT Γ-point phonons, permittivity and Born charges with their ground state (24 atoms, 45 k-points, further k-points of its own for the field's response): 2.8 min on 16 vCPUs (Intel Xeon).", "pydefect, finite-size charge corrections, 17 runs: 1 to 5 s each on 4 vCPUs, summing to 38 s.", "Its runs, timed or not, include those on the perfect crystal, and the semilocal search for the defect's structures."]}}